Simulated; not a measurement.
{"formula": "SrHfS3", "space_group": "Pnma", "property": "vacancy", "of": {"defect": "Hf vacancy", "charge": 0}, "method": {"name": "r²SCAN supercell, relaxed in a fixed cell", "program": "dft", "known_error": "In 25 pure metals the vacancy's energy was 0.3 eV from the measured one on average and up to 1.1 eV off, and five vacancies other than O's in compounds with a gap were 0.2 to 1.1 eV too low; no alloy or metallic compound was checked, and of magnetic compounds only two oxides, whose O vacancies were 0.3 and 0.9 eV too high."}, "notes": ["It is in a supercell of 80 atoms that repeats every 13.5 Å.", "In the compound the chemical potential of Hf is at most its element's, and wherever it is lower, the vacancy costs less by as much.", "Only the neutral defect was calculated, though in a crystal with a gap a charged one may cost less.", "The values leave out spin–orbit coupling.", "The remaining notes are on the crystal's structure and ground state.", "The gap in r²SCAN is typically 20 to 30% too narrow, by our tests.", "With spin–orbit coupling a gap in r²SCAN is usually too narrow, so it needn't be nearer the real one than the gap without."], "caution": "The crystal's structure or ground state is in some doubt; see the notes after the results.", "values": {"formation_energy_with_its_atom_put_in_its_element_eV": 7.75, "element_as": "hcp Hf (space group P6_3/mmc)", "change_of_net_moment_muB": 0.0}, "structure": {"cell": {"a": 7.088, "b": 9.746, "c": 6.741}, "sites": [["Sr", "4c", 0.0768, 0.25, 0.4768], ["Hf", "4a", 0, 0, 0], ["S", "4c", 0.4823, 0.25, 0.5941], ["S", "8d", 0.1981, 0.548, 0.694]], "relaxed_in": "r²SCAN", "starting_structure": "a calculated one from the Materials Project"}, "ground_state": {"method": "r²SCAN", "program": "dft", "energy_above_hull_meV_per_atom": 7, "magnetic_order": "none"}, "notes_on_the_results": {"notes": ["With no atom moved, it would take 11.08 eV in a run without spin, and perhaps far less with spin. The energy with no atom moved is rough, since it adds the gain by relaxing as found on the relaxation's coarser k-points.", "Relaxing moves the nearest atoms: 6 S by between 0.95 Å inwards and 0.11 Å outwards. That counts only the distance from the site, and the whole move is up to 1.93 Å. The distances that shorten by 0.4 Å or more, to under 3.6 Å, are 2 S–S from 3.57 to 2.08 Å and 2 S–Sr from 3.91 to 3.45 Å.", "The crystal's gap in r²SCAN is 1.82 eV, and the vacancy leaves no level deep in it, and no free electrons or holes. Its filled levels lie up to about 0.1 eV above the valence band.", "The final run's finer k-points raised the vacancy's energy by 0.12 eV, which is included. One Hf lies 9.7 Å away, about as far as the supercell reaches, yet its bond to one S, which is 7.4 Å from the defect, goes from 2.55 to 2.43 Å. So the distortion may be that of the defect and its copies together, and a lone one's may differ. A learned potential (PET-OMat) gave DFT its first guess. It also pushed the atoms around this vacancy to look for other minima, and the lowest that it reached in that way led DFT to a higher form. Nine further starting structures for DFT had a new bond or two between the vacancy's anions, or one anion moved into the empty site. One of the first kind gave the lowest form. Also relaxed: the same site from a starting structure with an anion in the empty site, 0.20 eV higher (its largest move is S's 2.10 Å and its shortest new contact is S–S at 2.07 Å); the same site from a pushed guess, 0.30 eV higher (its largest move is S's 2.00 Å and its shortest new contact is S–S at 2.08 Å); the same site from a starting structure with bonded anions, 0.34 eV higher (its largest move is S's 2.10 Å and its shortest new contact is S–S at 2.08 Å); the same site from a starting structure with bonded anions, 1.60 eV higher; the same site from a starting structure with bonded anions, 1.73 eV higher; the same site from the undistorted crystal, 2.38 eV higher.", "The remaining notes are on the crystal's structure and ground state.", "The crystal lies 7 meV per atom above another structure of this formula, one from OQMD in space group Pnma too but with its atoms arranged differently."]}, "run_times": {"this_property": ["The learned potential PET-OMat, relaxations of a supercell with a vacancy (79 atoms, 1 defect position): 92 s on 16 vCPUs (AMD EPYC).", "r²SCAN relaxation in a fixed cell, 13 runs (4 k-points): from 44 s (79 atoms, 5 steps) to 2.0 min (79 atoms, 13 steps) on 16 vCPUs (AMD EPYC), summing to 16 min.", "r²SCAN single point, 24 runs (79 atoms): from 21 s (4 k-points) to 71 s (4 k-points, spin-polarised) on 16 vCPUs (AMD EPYC), summing to 19 min.", "r²SCAN single point, 2 runs (20 atoms): 10 s (16 k-points) and 16 s (32 k-points) on 4 vCPUs (AMD EPYC).", "Together these used 9.9 vCPU-hours.", "Its runs, timed or not, include those on the perfect crystal, but not any shared ones behind its element's energy."]}}